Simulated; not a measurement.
{"formula": "CeAl2", "space_group": "Fd-3m", "property": "relaxed structure and ground state", "method": {"name": "LDA", "program": "dft", "in_general": "The crystal is relaxed with density functional theory in a plane-wave PAW code, using LDA, the local density approximation, with spin. DFT starts from a learned potential's guess (PET-MAD or PET-OMat) where that lies near the starting structure, and from the starting structure too where the guess goes far. A few collinear magnetic orders are tried wherever a moment survives, and the relaxation keeps the starting symmetry unless such an order lowers it. All this is at 0 K, for perfectly ordered crystals, without zero-point energy, spin–orbit coupling, a Hubbard U or long-range dispersion forces.", "caveats": ["Its PAW files were made for PBE, and in tests two programs' LDA formation energies typically differed by 0.01 eV per atom, and by 0.02 in oxides."]}, "notes": ["Ce's 4f electrons are in the valence. Functionals often place such levels poorly, and we haven't tested LDA on them."], "caution": "Some of these results are doubtful; see the notes after them.", "structure": {"origin_choice": 2, "cell": {"a": 7.8}, "sites": [["Ce", "8a", 0.125, 0.125, 0.125], ["Al", "16d", 0.5, 0.5, 0.5]], "relaxed_in": "LDA", "starting_structure": "a measured one from the Crystallography Open Database", "before_relaxation": {"space_group": "Fd-3m", "origin_choice": 2, "cell": {"a": 8.05}, "sites": [["Ce", "8a", 0.125, 0.125, 0.125], ["Al", "16d", 0.5, 0.5, 0.5]]}}, "values": {"volume_Å3_per_atom": 19.77, "density_g_per_cm3": 5.43, "formation_energy_eV_per_atom": -0.401, "band_gap_eV": 0.0, "magnetic_order": "ferromagnetic", "net_spin_moment_μB_per_formula_unit": 0.64, "largest_atomic_spin_moment_μB": 0.53}, "measured": ["Measured at an unlisted temperature: a = 8.050 Å (Lees and Coles, Journal of Magnetism and Magnetic Materials 116, 386, 1992; COD 1540243). The relaxed volume is 9.0% smaller."], "notes_on_the_results": {"notes": ["Relaxed CeAl₂: space group Fd-3m, 6 atoms in the primitive cell, 19.77 Å³ per atom, 5.43 g/cm³", "Neighbours: Ce has 12 Al at 3.23 Å and 4 Ce at 3.38 Å. Al has 6 Al at 2.76 Å and 6 Ce at 3.23 Å [icosahedron].", "Formation energy: −0.401 eV per atom, from fcc Ce (space group Fm-3m) and fcc Al (space group Fm-3m).", "Magnetism: ferromagnetic, with a net moment of 0.64 μB per formula unit (μ₀M = 0.126 T). The moments within atomic spheres, whose radii are about 0.4 of each atom's shortest bond and so grow with it, are Ce 0.53 μB. DFT often gives a metal weak moments that the real one lacks, so these may not be real.", "This is the lowest state found from seven collinear starts. On the structure relaxed from parallel spins, rougher runs with fewer k-points give the states these energies in meV per Ce, by the share of Ce–Ce pairs that are opposed: parallel, 0; no moments, +7.6; 1/4 at 3.38 Å (0.2 μB on Ce), +8.1. With the full k-points, and relaxed only where that promised a gain, the best other state lies 5.1 meV per Ce higher.", "Band gap (LDA): none, so it is a metal. The density of states at the Fermi level, averaged over about 0.1 eV, is 1.99 per eV per atom. Its spin polarisation is 38%, in favour of the majority spin."]}, "run_times": {"this_calculation": ["LDA single point, 12 runs: from 3 s (6 atoms, 7×7×7 k-mesh, light settings) to 81 s (12 atoms, 216 k-points, spin-polarised, light settings) on 4 vCPUs (Intel Xeon), summing to 5.8 min.", "LDA single point, 3 runs (spin-polarised, light settings): from 31 s (12 atoms, 256 k-points) to 4.7 min (24 atoms, 108 k-points) on 16 vCPUs (Intel Xeon), summing to 6.7 min.", "LDA relaxation (6 atoms, 7×7×7 k-mesh, spin-polarised, 4 steps): 35 s on 4 vCPUs (Intel Xeon).", "LDA single point with band energies (6 atoms, 9×9×9 k-mesh, bands at 72 k-points, spin-polarised): 18 s on 4 vCPUs (Intel Xeon).", "Together these used 2.2 vCPU-hours."]}}